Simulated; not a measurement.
{"film": "amorphous Ga₂O₃", "defect": "one added H", "method": "Plane-wave PAW DFT in VASP 6.6.1, with the potentials In_d, Ga_d_GW, Zn, O and H, at 450 eV, in a periodic amorphous cell of about 72 metal atoms, made self-consistent at the one k-point (¼, ¼, ¼). Each run begins with a rough one in PBEsol, which in a charged cell gives a BRMIX warning, as it starts from neutral atoms. Every run is a single point at a structure that r²SCAN relaxed in our DFT code, in a cell that a learned potential had quenched. A defect's structure is a minimum from a search about one site. It needn't be the lowest there, nor its charge the stable one. The cell has one defect for about 100 O, and a uniform background cancels any charge. Its O are matched to the perfect film's by the least movement, which also names any vacant site, and a distance from the defect is from the nearest of that site and its H. r²SCAN and LAK are meta-GGAs, and HSE06 is a screened hybrid. A quadrupole coupling, as NMR sees it, is C_Q = eQV_zz/h, where V_zz is the largest principal value in size of the electric field gradient at the nucleus, with the atoms at rest and no spin. η is that tensor's asymmetry, from 0 to 1, and near 1 the sign of C_Q means little. Q is 2.85783 for ²H, −25.58 for ¹⁷O, 772 for ¹¹⁵In, 107 for ⁷¹Ga and 122 for ⁶⁷Zn, in mb (Pyykkö, Mol. Phys. 116, 1328, 2018), the last good to 8%. The cores are frozen, so their polarisation is left out. The atoms described are any H, any hydroxyl's O, the nearest metal to any H on metal and, where electrons are trapped, the nearby metal or pair of metals whose spheres gain most s electrons in r²SCAN. Beside an H, those must also match the metals that hold the electrons in our DFT code. If that leaves no O or no metal, the most changed one is added, which is that within 4 Å whose 1s level the defect moves most, up or down. In, Ga and Zn count as bonded to O within 2.65, 2.35 and 2.5 Å, and to H within 2.45, 2.2 and 2.25, and H to O within 1.3.", "film's_making": "The film is modelled by 8 cubic, periodic and stoichiometric cells of 180 atoms, with no surface and no hydrogen of their own. A learned potential cooled each from a melt, at 10 K/ps from 1,900 to 700 K, at no pressure. r²SCAN relaxed the cells to zero pressure, though a cube keeps a shear stress of about 1 GPa, and aged them: it put a vacancy (neutral, and +2) or a proton at each O, or a hydride beside each metal atom, relaxed, undid that and relaxed again, and kept any form that was over 0.04 eV lower with no O–O or metal–metal bond. A wider search can still find lower ones. A sputtered or ALD film isn't made so, and its structure may differ.", "known_errors": "Against PySCF's r²SCAN with all electrons in 11 small molecules, the gradients at In, Ga and Zn were on average 10 to 12% too small with the usual potentials, and 2 to 4% with semicore ones, which free the next s and p shells. With either they were about 4% too small at O, and 3% too large at H. In four cells of amorphous InGaZnO₄, semicore potentials raised In's by 10%, Ga's by 9% and Zn's by 4%. No value here is corrected for that. In five defects' cells with the usual potentials, a cutoff of 600 eV or four k-points moved an element's in r²SCAN by under 1% on average. No larger cell was tried, and no second code has repeated a film.", "lab_check": "Against seven measured couplings of Zn, Ga and O in crystalline oxides and hydroxides, r²SCAN's median miss was 20%, which misses our bar of 15%, LAK's 20% and HSE06's 18%. r²SCAN's were 20 to 26% too small at three Ga, 43% at the one Zn, and up to 17% too large at three O. With semicore potentials, which we tried afterwards, its median miss was 18%. We found none at In or H, or in a film.", "series": "Quadrupole couplings: added H atoms in amorphous Ga₂O₃", "cell": {"name": "cell 7, site 75", "atoms_with_no_defect": "Ga72 O108", "side_Å": 12.8, "film's_density_g/cm³": 5.26}, "charge": "+1", "hydrogen_is": "a hydroxyl", "atoms_within_4_Å_of_the_defect_or_described_below,_by_their_numbers_in_this_cell,_xyz_in_Å": "H 180: 0.00 0.00 0.00; O 96: 0.87 -0.37 -0.27; O 78: -1.74 -0.12 0.51; Ga 47: 1.43 0.14 -1.98; Ga 36: 0.88 -2.31 0.13; O 177: -1.29 2.02 -1.31; Ga 52: -1.94 -1.94 -0.52; O 99: -0.30 -2.52 -1.23; O 132: 1.42 2.02 -1.73; O 75: 1.14 -1.97 1.98; Ga 8: -2.79 0.85 -0.81; Ga 29: -2.04 0.49 2.23; O 178: 0.49 3.06 0.98; Ga 6: 0.10 3.15 -0.83; O 129: -0.63 0.39 3.41; O 130: 0.44 -0.54 -3.45; Ga 33: 0.56 -0.99 3.38; O 127: -3.12 -0.95 -1.52; O 141: -2.23 -2.60 1.26; O 140: 3.63 1.04 -0.36; O 156: 2.66 -2.72 -0.02; O 176: 3.02 -0.77 -2.21; O 92: -2.23 2.34 2.17", "about_this_form": ["The film doesn't go back once this defect is undone, so its changes include a lasting rearrangement."], "nuclei": [{"nucleus": "²H of atom 180", "is": "a hydroxyl's H", "neighbours_(and_how_many_O_each_metal_has)": "nearest O at 0.983 and 1.81 Å; its O has Ga at 1.87 Å (4 O), Ga at 1.98 Å (5 O)", "C_Q_MHz": {"r²SCAN": 0.238, "LAK": 0.237, "HSE06": 0.238}, "η": {"r²SCAN": 0.07, "LAK": 0.07, "HSE06": 0.07}}, {"nucleus": "¹⁷O of atom 96", "is": "a hydroxyl's O", "neighbours_(and_how_many_O_each_metal_has)": "Ga at 1.87 Å (4 O), Ga at 1.98 Å (5 O); H at 0.983 Å", "from_the_defect_Å": 0.98, "in_the_perfect_film": "Ga at 1.86 Å (4 O), Ga at 1.89 Å (5 O), Ga at 1.92 Å (4 O)", "moved_from_there_Å": 1.29, "in_the_perfect_film_in_r²SCAN": {"C_Q_MHz": 7.38, "η": 0.41}, "C_Q_MHz": {"r²SCAN": 6.49, "LAK": 6.32, "HSE06": 6.62}, "η": {"r²SCAN": 0.75, "LAK": 0.84, "HSE06": 0.73}}, {"nucleus": "⁷¹Ga of atom 6", "is": "the most changed metal within 4 Å", "neighbours": "O at 1.85, 1.86, 1.92 and 1.96 Å; nearest metal Ga at 3.03 Å", "from_the_defect_Å": 3.26, "in_the_perfect_film": "O at 1.83, 1.86, 1.87 and 1.96 Å; nearest metal Ga at 3.00 Å", "moved_from_there_Å": 0.2, "in_the_perfect_film_in_r²SCAN": {"C_Q_MHz": 22.8, "η": 0.46}, "C_Q_MHz": {"r²SCAN": 15.6, "LAK": 15.7, "HSE06": 16.1}, "η": {"r²SCAN": 0.62, "LAK": 0.62, "HSE06": 0.62}}], "other_atoms_within_4_Å": {"columns": "the atom (and its neighbours), its distance from the defect in Å, C_Q in MHz in the perfect film in r²SCAN, the same here in r²SCAN, LAK and HSE06, and η here in r²SCAN", "rows": ["O 78 (Ga3) 1.81 -5.11 -4.46 -4.27 -4.57 0.89", "Ga 47 (4 O) 2.44 13.9 -13.2 -13.2 -13.5 0.61", "Ga 36 (5 O, was 4 O) 2.48 15.6 -27.1 -27.4 -28.2 0.31", "O 177 (Ga3) 2.72 5.02 5.19 4.87 5.37 0.68", "Ga 52 (5 O) 2.79 13.3 -16.3 -16.2 -16.9 0.70", "O 99 (Ga3) 2.82 5.68 5.17 4.94 5.29 0.43", "O 132 (Ga4, was Ga3) 3.01 -5.92 -4.28 -4.16 -4.38 0.49", "O 75 (Ga3, was Ga2) 3.02 4.99 5.77 5.40 5.97 0.49", "Ga 8 (5 O) 3.03 -15.6 -18.5 -18.6 -19.1 0.14", "Ga 29 (4 O) 3.06 -17.2 -13.4 -13.4 -14.0 0.62", "O 178 (Ga3) 3.25 5.51 5.55 5.10 5.81 0.50", "O 129 (Ga3) 3.49 4.38 4.52 4.29 4.60 0.28", "O 130 (Ga3) 3.52 6.27 6.00 5.64 6.19 0.64", "Ga 33 (4 O) 3.56 24.8 21.8 22.0 22.7 0.46", "O 127 (Ga3) 3.60 4.43 4.54 4.14 4.80 0.61", "O 141 (Ga3) 3.65 5.71 5.06 4.79 5.20 0.51", "O 140 (Ga3) 3.79 -4.60 -4.66 -4.44 4.80 0.99", "O 156 (Ga3) 3.80 6.16 5.61 5.29 5.78 0.54", "O 176 (Ga4) 3.82 -4.18 -3.63 -3.49 -3.75 0.62", "O 92 (Ga3) 3.89 6.04 6.02 5.68 6.19 0.28"]}, "run_times": ["r²SCAN ground state, with core levels and field gradients, in VASP, 2 runs (180 to 181 atoms): 631 to 1,113 s each on 16 vCPUs (AMD EPYC).", "LAK ground state, with core levels and field gradients, in VASP (181 atoms): 663 s on 16 vCPUs (Intel Xeon).", "HSE06 ground state, with core levels and field gradients, in VASP (181 atoms): 3,436 s on 16 vCPUs (AMD EPYC)."]}